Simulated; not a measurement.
{"formula": "GaTe", "space_group": "C2/m", "property": "relaxed structure and ground state", "method": {"name": "BEEF-vdW", "program": "VASP 6.6.1", "in_general": "The crystal is relaxed with density functional theory in VASP, a plane-wave PAW code, using BEEF-vdW, a nonlocal van der Waals functional that was trained on molecules, solids and surfaces, with spin. DFT starts from a learned potential's guess (PET-MAD or PET-OMat) where that lies near the starting structure, and from the starting structure too where the guess goes far. A few collinear magnetic orders are tried wherever a moment survives, and the relaxation keeps the starting symmetry unless such an order lowers it. All this is at 0 K, for perfectly ordered crystals, without zero-point energy, spin–orbit coupling or a Hubbard U. VASP gives the energies, forces and stresses, and our own optimiser moves the atoms and the cell, with the stress corrected for the finite cutoff.", "caveats": ["Spin–orbit coupling, which is left out, may narrow this gap. In our tests on 257 tellurides, pooled over methods from PBE and r²SCAN to hybrids and G₀W₀, it took 0.2 eV off the gap in the median, and up to 0.6."]}, "structure": {"cell": {"a": 18.738, "b": 4.184, "c": 11.033, "beta": 107.62}, "sites": [["Ga", "4i", 0.0624, 0, 0.0835], ["Ga", "4i", 0.2642, 0, 0.697], ["Ga", "4i", 0.3613, 0, 0.5855], ["Te", "4i", 0.044, 0, 0.3222], ["Te", "4i", 0.3329, 0, 0.3297], ["Te", "4i", 0.3493, 0, 0.945]], "relaxed_in": "BEEF-vdW", "starting_structure": "a measured one from the Crystallography Open Database", "before_relaxation": {"space_group": "C2/m", "cell": {"a": 17.404, "b": 4.077, "c": 10.458, "beta": 104.44}, "sites": [["Ga", "4i", 0.0632, 0, 0.0827], ["Ga", "4i", 0.2589, 0, 0.6994], ["Ga", "4i", 0.3626, 0, 0.5809], ["Te", "4i", 0.0403, 0, 0.3274], ["Te", "4i", 0.3417, 0, 0.3223], ["Te", "4i", 0.3434, 0, 0.9487]]}}, "values": {"volume_Å3_per_atom": 34.35, "density_g_per_cm3": 4.77, "formation_energy_eV_per_atom": -0.382, "band_gap_eV": 1.06, "least_direct_gap_eV": 1.06, "magnetic_order": "none"}, "measured": ["Measured at an unlisted temperature: a = 17.404 Å, b = 4.077 Å, c = 10.458 Å and β = 104.44° (Julien-Pouzol et al., Acta Crystallographica B 35, 2848, 1979; COD 2107252). The relaxed volume is 14.7% larger. In the measured cell, the relaxed fractional coordinates put every atom within 0.19 Å of its measured place."], "notes_on_the_results": {"notes": ["Relaxed GaTe: space group C2/m, 12 atoms in the primitive cell, 34.35 Å³ per atom, 4.77 g/cm³", "Neighbours: Ga1 has 1 Ga at 2.50 Å and 3 Te (2 at 2.74 and 1 at 2.76 Å) [GaTe₃, with angles of 99 and 111°]. Ga2 has 1 Ga at 2.49 Å and 3 Te (1 at 2.72 and 2 at 2.73 Å) [GaTe₃, with angles of 100 and 106°]. Ga3 has 1 Ga at 2.49 Å and 3 Te (1 at 2.71 and 2 at 2.73 Å) [GaTe₃, with angles of 100 and 107°]. Te1 has 3 Ga (2 at 2.73 and 1 at 2.76 Å). Te2 has 3 Ga (1 at 2.71 and 2 at 2.73 Å). Te3 has 3 Ga (1 at 2.72 and 2 at 2.74 Å).", "The strongest bonds, judged by their lengths, form layers, and the shortest contact between those is Te–Te at 4.35 Å.", "DFT ends in this structure both from the starting structure and from a learned potential's guess.", "Formation energy: −0.382 eV per atom, from α-Ga (space group Cmce) and trigonal Te (space group P3_121).", "Magnetism: no moments survive from a start with parallel spins.", "Band gap (BEEF-vdW): 1.06 eV, direct, at the zone-boundary point k = (1, 0, −0.5). Spin–orbit coupling, which is left out, may narrow this gap. In our tests on 257 tellurides, pooled over methods from PBE and r²SCAN to hybrids and G₀W₀, it took 0.2 eV off the gap in the median, and up to 0.6. Here k is in the reciprocal axes of the conventional cell."]}, "run_times": {"this_calculation": ["VASP, BEEF-vdW single point, 2 runs (12 atoms, 15 k-points, spin-polarised, light settings): 47 to 60 s each on 16 vCPUs (AMD EPYC).", "The learned potential PET-OMat, finite-difference Hessian to precondition DFT's relaxation, 4 runs (12 atoms): 10 to 11 s each on 4 vCPUs (AMD EPYC), summing to 41 s.", "VASP, BEEF-vdW relaxation, 4 runs (12 atoms): from 2.4 min (10 k-points, 3 steps) to 6.0 min (10 k-points, 7 steps) on 16 vCPUs (AMD EPYC), summing to 18 min.", "VASP, BEEF-vdW single point with band energies (12 atoms, 24 k-points, bands at 96 k-points): 3.2 min on 16 vCPUs (AMD EPYC).", "Together these used 6.1 vCPU-hours."]}}